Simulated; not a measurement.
{"formula": "Cr3TeI6Br", "space_group": "P3m1", "property": "relaxed structure and formation energy", "method": {"name": "r²SCAN+U+rVV10 (U = 1 eV on Cr)", "program": "dft", "known_error": "On oxides and halides with a U in our tests, it missed measured formation enthalpies by 0.03 eV per atom and volumes by 2% on average. Its competing phases and elements may have used any of our builds. Put on one zero, their energies agreed within 0.13 meV per atom in nine of ten, but about one magnetic run in fifty ended in another state."}, "notes": ["A learned potential took the relaxation's first steps, and DFT finished it. No distortion of lower symmetry was looked for, except any that an order of spins or orbitals brings, so the crystal may be unstable against one.", "The values with spin–orbit coupling rest on a further run, with no atom moved and the spins started along c. All the others leave it out.", "The hull is built from a list of measured and predicted phases of these elements, in the same method. Most of those were relaxed by a learned potential and then loosely by DFT, which in a few left the potential's cell as it was.", "The energies of the metals with a U, and of O₂, F₂ and Cl₂, each have a shift that is fitted to measured formation enthalpies.", "A label such as I1 counts that element's sites, in the structure's order.", "Our list of phases has no other structure of this formula, so none was compared.", "In our tests on five chlorides and bromides, the gap in r²SCAN with a U was up to 1.5 eV too narrow.", "With spin–orbit coupling a gap in r²SCAN+U+rVV10 is usually too narrow, so it needn't be nearer the real one than the gap without.", "r²SCAN+U+rVV10 can choose the wrong magnetic order, or give one to a crystal that really has none."], "caution": "Some of these results are doubtful; see the notes after them.", "values": {"formation_energy_eV_per_atom": -0.571, "energy_above_hull_meV_per_atom": 16, "band_gap_eV": 0.86, "gap_is_direct": false, "least_direct_gap_eV": 1.08, "density_g_per_cm3": 5.37, "volume_Å3_per_atom": 31.61, "magnetic_order": "ferromagnetic", "kind_of_order_is_decided_in_this_method": false, "net_moment_μB_per_formula_unit": 9.0, "formation_energy_with_spin_orbit_eV_per_atom": -0.561, "band_gap_with_spin_orbit_eV": 0.58, "dimensions_of_bonding": 2, "is_polar": true, "nearest_neighbours_Å": {"Cr–Br": 2.68, "Cr–Te": 2.72, "Cr–I": 2.75}, "neighbours": {"Cr": "1 Br at 2.68 Å, 1 Te at 2.72 Å and 4 I at 2.75 Å [CrBrTeI₄ octahedron]", "Te": "3 Cr at 2.72 Å", "I1": "2 Cr at 2.75 Å (91° apart)", "I2": "2 Cr at 2.75 Å (92° apart)", "Br": "3 Cr at 2.68 Å"}, "shortest_distances_of_other_pairs_Å": {"Cr–Cr": 3.92}, "lowest_mixture_of_other_formulas": [{"formula": "CrI3", "space_group": "P3_112", "share_of_atoms": 0.727, "formation_energy_eV_per_atom": -0.566, "structure_is_from": "the Materials Project"}, {"formula": "CrTeBr", "space_group": "P3m1", "share_of_atoms": 0.273, "formation_energy_eV_per_atom": -0.642, "structure_is_from": "Alexandria"}], "energy_above_that_mixture_meV_per_atom": 16}, "structure": {"cell": {"a": 7.874, "c": 6.477}, "sites": [["Cr", "3d", 0.1674, 0.8326, 0], ["Te", "1a", 0, 0, 0.2276], ["I", "3d", 0.4969, 0.5031, 0.2438], ["I", "3d", 0.8362, 0.1638, 0.7582], ["Br", "1b", "1/3", "2/3", 0.7789]], "relaxed_in": "r²SCAN+U+rVV10 (U = 1 eV on Cr)", "before_relaxation": {"source": "a calculated one, made by putting other elements into a structure from the Materials Project or the Crystallography Open Database and relaxing it with the learned potential PET-OMat", "space_group": "P3m1", "cell": {"a": 7.896, "c": 7.366}, "sites": [["Cr", "3d", 0.1663, 0.8337, 0], ["Te", "1a", 0, 0, 0.1985], ["I", "3d", 0.4955, 0.5045, 0.2121], ["I", "3d", 0.8379, 0.1621, 0.7878], ["Br", "1b", "1/3", "2/3", 0.8063]]}}, "notes_on_the_results": {"notes": ["Through its 1 Te, 4 I and 1 Br, Cr shares edges with 4 Cr.", "The strongest bonds, judged by their lengths, form layers, and the shortest contact between those is I–I at 4.06 Å.", "The formation energy is relative to Cr's fitted energy, trigonal Te, solid I₂ and solid Br₂.", "The magnetic order is undecided, since the lowest states are too close to rank with confidence.", "The gap depends on the order: in r²SCAN+U+rVV10 and on the same k-points, another state, with opposed spins and no net moment, has a gap that is 0.16 eV wider.", "Occupations of the d shells' natural orbitals, out of 1 for each spin, with U = 1 eV on Cr: Cr, majority 0.99 × 3, 0.61, 0.51 and minority 0.23, 0.22, 0.07, 0.05 × 2.", "The band gap is indirect, from a point near k = (0.08, 0.08, 0) to a point near k = (0, 0.47, 0.36). Both edges of the gap belong to the majority spin. The least direct gap within one spin lies at L. Here k is in the reciprocal axes of the conventional cell."]}, "run_times": {"relaxation_and_ground_state": ["The learned potential PET-OMat, first guess at the structure, which DFT may not use (11 atoms): 11 s on 4 vCPUs (AMD EPYC).", "r²SCAN+U+rVV10 single point, 3 runs (11 atoms, spin-polarised): from 29 s (48 k-points, light settings) to 41 s (3×3×3 k-mesh) on 4 vCPUs (Intel Xeon), summing to 1.7 min.", "r²SCAN+U+rVV10 single point, 12 runs (spin-polarised): from 10 s (11 atoms, 48 k-points, light settings) to 34 s (22 atoms, 32 k-points, light settings) on 16 vCPUs (Intel Xeon), summing to 4.2 min.", "r²SCAN+U+rVV10 relaxation, 6 runs (spin-polarised): from 20 s (11 atoms, 150 k-points, 2 steps) to 76 s (22 atoms, 72 k-points, 2 steps) on 16 vCPUs (Intel Xeon), summing to 3.8 min.", "r²SCAN+U+rVV10 single point with band energies, 4 runs (11 atoms, spin-polarised): from 24 s (48 k-points, bands at 13 k-points) to 33 s (144 k-points, bands at 60 k-points) on 16 vCPUs, summing to 1.9 min.", "r²SCAN+U+rVV10+SOC single point with band energies, 2 runs (11 atoms, 48 k-points): 38 s (with a search for the band edges over many further k-points) and 41 s (bands at 13 k-points) on 16 vCPUs (Intel Xeon).", "Together these used 3.1 vCPU-hours."]}}